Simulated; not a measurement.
{"formula": "C20H14Br2O2", "space_group": "P-1", "property": "spin–orbit splittings at the band edges", "method": {"name": "r²SCAN with spin–orbit coupling", "program": "dft", "known_error": "In our tests on 11 semiconductors with no atom heavier than tellurium, r²SCAN's split-off energies were typically 5% under the measured ones (in Carrier and Wei, arXiv:cond-mat/0403409), while its gaps are usually too narrow, and its spin splittings have had only one test against measurement (Sakano et al., arXiv:1205.3005)."}, "notes": ["The bands, and so the gap, were made self-consistent with spin–orbit coupling, with no atom moved.", "The crystal has an inversion, which with time reversal keeps every level twofold, so no band's spins are split.", "Coordinates of k are in the reciprocal axes of the conventional cell.", "The remaining notes are on the crystal's structure and ground state.", "In a crystal of molecules, the gap in r²SCAN+rVV10 was typically 35 to 45% narrower than by G₀W₀ in our tests."], "values": {"r²SCAN_gap_without_the_coupling_eV": 3.13, "r²SCAN_gap_with_the_coupling_eV": 3.13, "valence_top_at": "near k = (0.21, 0.58, 0.25)", "conduction_bottom_at": "zone-boundary point k = (0.5, 0.5, 0)", "valence_spin_splitting_meV": 0, "valence_spin_splitting_coefficient_α_eV_Å": 0, "conduction_spin_splitting_meV": 0, "conduction_spin_splitting_coefficient_α_eV_Å": 0}, "structure": {"cell": {"a": 6.925, "b": 10.999, "c": 10.963, "alpha": 75.78, "beta": 90.05, "gamma": 84.87}, "sites": [["C", "2i", -0.0009, 0.0402, 0.195], ["C", "2i", 0.0385, 0.1185, 0.0801], ["C", "2i", 0.0705, 0.4293, 0.6933], ["C", "2i", 0.0982, 0.4899, 0.7878], ["C", "2i", 0.1268, 0.8958, 0.3976], ["C", "2i", 0.1519, 0.9689, 0.271], ["C", "2i", 0.2183, 0.3075, 0.5463], ["C", "2i", 0.2292, 0.3636, 0.6518], ["C", "2i", 0.2269, 0.1295, 0.0379], ["C", "2i", 0.2795, 0.4875, 0.843], ["C", "2i", 0.2741, 0.8184, 0.4605], ["C", "2i", 0.2799, 0.7465, 0.5947], ["C", "2i", 0.341, 0.9766, 0.2262], ["C", "2i", 0.368, 0.2327, 0.5205], ["C", "2i", 0.379, 0.0578, 0.1123], ["C", "2i", 0.3817, 0.1732, 0.4124], ["C", "2i", 0.4116, 0.3586, 0.7097], ["C", "2i", 0.4372, 0.4211, 0.8033], ["C", "2i", 0.441, 0.788, 0.669], ["C", "2i", 0.4577, 0.799, 0.3918], ["H", "2i", -0.0111, 0.9083, 0.4422], ["H", "2i", 0.0719, 0.5677, 0.3493], ["H", "2i", 0.0881, 0.3293, 0.4868], ["H", "2i", 0.1482, 0.9672, 0.7726], ["H", "2i", 0.1397, 0.7577, 0.6383], ["H", "2i", 0.255, 0.1925, 0.9482], ["H", "2i", 0.2482, 0.1961, 0.3553], ["H", "2i", 0.2974, 0.5382, 0.9147], ["H", "2i", 0.3116, 0.646, 0.5989], ["H", "2i", 0.3833, 0.8675, 0.7049], ["H", "2i", 0.3972, 0.0706, 0.4496], ["H", "2i", 0.4188, 0.58, 0.1574], ["H", "2i", 0.4864, 0.7108, 0.7501], ["H", "2i", 0.4728, 0.9358, 0.9184], ["O", "2i", 0.4282, 0.7011, 0.3298], ["O", "2i", 0.4958, 0.9099, 0.2973], ["Br", "2i", 0.1139, 0.4137, 0.1614], ["Br", "2i", 0.1693, 0.7843, 0.0224]], "relaxed_in": "r²SCAN+rVV10", "starting_structure": "a measured one from the Crystallography Open Database"}, "ground_state": {"method": "r²SCAN+rVV10", "program": "dft", "energy_above_hull_meV_per_atom": 231, "magnetic_order": "none"}, "notes_on_the_results": {"notes": ["Without the coupling, neither edge is a threefold level that lies clear of the other bands, so no split-off energy is given.", "The remaining notes are on the crystal's structure and ground state.", "Its volume ends 5% smaller than in the measured structure from which it began. The calculation leaves out thermal and zero-point expansion."]}, "run_times": {"this_property": ["r²SCAN single point, 2 runs (76 atoms): 17 s (18 k-points) and 54 s (54 k-points) on 16 vCPUs (Intel Xeon).", "r²SCAN single point with band energies, 3 runs (76 atoms, 18 k-points): from 25 s (bands at 61 k-points) to 71 s (bands at 84 k-points) on 16 vCPUs, summing to 2.2 min.", "r²SCAN+SOC single point with band energies (76 atoms, 18 k-points, with a search for the band edges over many further k-points): 51 s on 16 vCPUs (Intel Xeon).", "Together these used 68 vCPU-minutes."]}}